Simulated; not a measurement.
{"formula": "SnB4S7", "space_group": "Pmn2_1", "property": "electronic permittivity and Born charges", "method": {"name": "HSE06 perturbation theory, with the ions held, on the structure from r²SCAN", "program": "dft", "known_error": "In our tests of HSE06 on 19 crystals without moments, the electronic permittivity was typically 2% from the measured one, and at worst 35% too low."}, "notes": ["The indices and the reflectance, at normal incidence, hold well below the gap and above the vibrations, and the polarisability is by Clausius and Mossotti's relation. A single permittivity is a mean over directions, and the single index and the reflectance follow from the mean electronic permittivity. The principal indices are listed lowest first, and the birefringence is their spread.", "Tensors have x along a and y in the plane of a and b, and a Born tensor is that of the atom at its site's listed position, with a row for each direction of the field. An element's sites are numbered in the structure's order.", "The structure's stability wasn't tested in HSE06.", "The values leave out spin–orbit coupling.", "The remaining notes are on the crystal's structure and ground state.", "The gap in r²SCAN is typically 20 to 30% too narrow, by our tests."], "caution": "Some of these results are doubtful; see the notes after them.", "values": {"electronic_permittivity": 6.74, "refractive_index": 2.6, "principal_refractive_indices": [2.511, 2.601, 2.674], "birefringence": 0.163, "reflectance_below_the_gap": 0.197, "electronic_polarisability_Å3_per_formula_unit": 30.7, "electronic_permittivity_tensor": [[7.15, 0, 0], [0, 6.76, 0], [0, 0, 6.3]], "born_charges_e": [{"site": "Sn", "mean": 3.48, "tensor": [[3.76, 0, 0], [0, 3.66, 0.61], [0, 0.56, 3.01]]}, {"site": "B1", "mean": 1.63, "tensor": [[1.58, -0.01, -0.09], [0.02, 2.03, -0.46], [0.32, 0.09, 1.28]]}, {"site": "B2", "mean": 1.65, "tensor": [[2.08, -0.06, -0.35], [-0.39, 1.12, 0.01], [0.31, -0.06, 1.74]]}, {"site": "S1", "mean": -1.44, "tensor": [[-1.78, 0, 0], [0, -1.28, 0.49], [0, 0.24, -1.26]]}, {"site": "S2", "mean": -1.61, "tensor": [[-1.79, -0.05, -0.55], [0.06, -1.8, -0.29], [-0.39, -0.1, -1.23]]}, {"site": "S3", "mean": -1.58, "tensor": [[-1.86, 0.43, 0.5], [0.2, -1.5, 0.38], [0.66, -0.05, -1.38]]}, {"site": "S4", "mean": -1.11, "tensor": [[-1.0, -0.24, -0.32], [-0.12, -1.04, 0.26], [-0.4, 0.08, -1.29]]}]}, "structure": {"cell": {"a": 13.354, "b": 5.501, "c": 5.324}, "sites": [["Sn", "2a", 0, 0.1231, 0], ["B", "4b", 0.1255, 0.6624, 0.2742], ["B", "4b", 0.2485, 0.1706, 0.2949], ["S", "2a", 0, 0.8109, 0.3895], ["S", "4b", 0.1277, 0.3321, 0.3823], ["S", "4b", 0.128, 0.7092, 0.9178], ["S", "4b", 0.2388, 0.8371, 0.4182]], "relaxed_in": "r²SCAN", "starting_structure": "a calculated one from the Alexandria database"}, "ground_state": {"method": "r²SCAN", "program": "dft", "energy_above_hull_meV_per_atom": 16, "magnetic_order": "none"}, "notes_on_the_results": {"notes": ["Those differ slightly, which adds to the error of any difference between the runs, and can by itself fail a check.", "The field's k-mesh was a little too coarse. So HSE06's response is corrected by two thirds of the change that r²SCAN shows from that mesh to a converged one, since HSE06's electronic permittivity changed by about that share in our tests. Uncorrected, the mean electronic permittivity is 6.55."]}, "run_times": {"this_property": ["HSE06 single point (24 atoms, 12 k-points): 24 s on 16 vCPUs (Intel Xeon).", "HSE06 DFPT permittivity and Born charges with their ground state (24 atoms, 12 k-points): 14 min on 16 vCPUs (Intel Xeon).", "r²SCAN DFPT permittivity and Born charges with their ground state (24 atoms, 12 k-points): 53 s on 16 vCPUs (AMD EPYC).", "r²SCAN DFPT permittivity and Born charges with their ground state (24 atoms, 36 k-points, further k-points of its own for the field's response): 24 s on 16 vCPUs (AMD EPYC).", "Together these used 4.2 vCPU-hours."]}}